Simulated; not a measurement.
{"formula": "Fe2RhSi", "space_group": "F-43m", "property": "magnetic ground state among collinear orders", "method": {"name": "r²SCAN", "program": "dft", "known_error": "On metals of V to Ni other than oxides and halides in our tests, it told rightly whether a magnet has a net moment or is an antiferromagnet in 82 of 96, made strong magnets' net moments 14% too large on average, and gave moments to 13 of 22 that have no magnetic order. Its competing phases and elements may have used any of our builds. Put on one zero, their energies agreed within 0.13 meV per atom in nine of ten, but about one magnetic run in fifty ended in another state."}, "notes": ["The moments are spins alone, and a site's is that within a sphere whose radius is about 0.4 of its atom's shortest bond.", "A label such as Fe1 counts that element's sites, in the structure's order.", "The polarisation is averaged over about 0.1 eV.", "Moments that are too large can reverse the polarisation's sign, as they do in iron.", "r²SCAN puts the magnetic metals Cr, Fe and Co too low in energy beside many of their compounds, so one that has been made can seem unstable, most of all where that element is among its competing phases.", "In our tests r²SCAN made most magnetic metals' net moments too large, a few by over half. A weak moment can be several times too large, and even a large one may not be real."], "caution": "Some of these results are doubtful; see the notes after them.", "structure": {"cell": {"a": 5.769}, "sites": [["Fe", "4a", 0, 0, 0], ["Fe", "4c", 0.25, 0.25, 0.25], ["Rh", "4b", 0.5, 0.5, 0.5], ["Si", "4d", 0.75, 0.75, 0.75]], "relaxed_in": "r²SCAN", "starting_structure": "a calculated one from the Open Quantum Materials Database"}, "values": {"magnetic_order": "ferromagnetic", "kind_of_order_is_decided_in_this_method": true, "net_moment_μB_per_formula_unit": 5.1, "magnetisation_T": 1.24, "site_moments_μB": {"Fe1": 1.97, "Fe2": 3.02, "Rh": 0.36, "Si": -0.06}, "spin_polarisation_at_fermi_level_percent": 32, "list_of_orders": [{"order": "parallel spins", "energy_meV_per_magnetic_atom": 0}, {"order": "spins opposed in 1/4 of the Fe1–Fe2 pairs at 2.50 Å, half of the Fe2–Fe2 pairs at 4.08 Å and 7/12 of the Fe1–Fe2 pairs at 4.78 Å", "energy_meV_per_magnetic_atom": 143}, {"order": "spins opposed in 1/4 of the Fe1–Fe2 pairs at 2.50 Å, half of the Fe2–Fe2 pairs at 4.08 Å and 3/4 of the Fe1–Fe2 pairs at 4.78 Å", "energy_meV_per_magnetic_atom": 167}, {"order": "spins opposed in all of the Fe1–Fe2 pairs at 2.50 Å, none of the Fe2–Fe2 pairs at 4.08 Å and all of the Fe1–Fe2 pairs at 4.78 Å", "energy_meV_per_magnetic_atom": 441}]}, "ground_state": {"method": "r²SCAN", "program": "dft", "energy_above_hull_meV_per_atom": 59}, "notes_on_the_results": {"notes": ["By their coarse meshes of k-points, the list's energies can be several meV off.", "The crystal lies 59 meV per atom above another structure of this formula, one from our own calculations in space group P4/nmm.", "This is the lowest state found from 15 collinear starts. The list's distances and energies, per Fe, are from rougher runs with fewer k-points, on the structure relaxed from parallel spins. With the two compared states relaxed and with the full k-points, the best other state of short period (spins opposed in 1/4 of the Fe1–Fe2 pairs at 2.50 Å, half of Fe2–Fe2 at 4.08 Å and 3/4 of Fe1–Fe2 at 4.78 Å) lies 163 meV per Fe higher. An order that turns over less often, as with two layers up and two down, or unevenly, as with one spin in four, lies closer to parallel spins, at +143 meV per Fe in the rougher runs, but isn't counted as the best other state. The list leaves out further states, from +195 up.", "It isn't a half-metal: the minority spin has a gap of 0.26 eV, but the Fermi level lies 0.17 eV below it."]}}